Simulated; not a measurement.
{"series": "Core levels after adsorption of Hf(MeCp)2Me(OMe) on amorphous SiO₂", "what_changes": "how the surface is ended", "about": "These values are gathered from the members' own records, and the series may have further members that aren't given here. A pair of members is compared in the methods that have both. The methods disagree on it if two put it in opposite orders, each by more than any stated margin, and it's otherwise too close to tell if one is within that margin. Signs are counted likewise. A percentage is null where the mean size is within the margin. Agreement between methods doesn't show that they're right.", "quantities": [{"quantity": "Hf 4f7/2 binding energy from the clean face's vacuum level, in eV", "methods_and_checks": ["Plane-wave PAW DFT in VASP 6.6.1, as the difference of total energies with and without a core hole, corrected on a surface for the hole's periodic images. Each functional takes the same structure, which r²SCAN+rVV10 in our DFT code relaxed, mostly from a learned potential's proposal. Each element's binding energies are tied to one measured line, so the functionals' agreement on their size shows little, and it's their changes between members that test them. The runs have a frozen core, and on our test molecules r²SCAN's 2p shifts of Al, Si, P and S were on average 6 to 7% larger than all-electron PySCF's, by up to 0.6 eV, and some metals' were off by as large a share or more. A small shift whose initial- and final-state parts nearly cancel can be off by a larger one. A member with unlike atoms of an element gives the sort that its note names. Unless the quantity names an element, that atom can be of another element from one member to the next, as the one that binds comes first. Outside metals each face has its own zero, its vacuum level, so a change of binding energy between faces includes that of their potentials, and spectra wouldn't show it as it stands. Members can differ in their site and coverage, and their own records have the known errors."], "members": [{"member": "amorphous SiO₂ with 4.1 Si–CH₃ per nm²", "note": "4f7/2 of Hf in Hf(MeCp)2Me(OMe) (which has no bond to the surface), bonded to O and 11 C; its sort is unchecked against measurements", "r²SCAN": 20.08, "HSE06": 19.95, "PBEsol": 19.81}, {"member": "amorphous SiO₂ with 4.1 F per nm²", "note": "4f7/2 of Hf in Hf(MeCp)2Me(OMe), bonded to 11 C and O, and to F of the surface; its own record has a doubt; its sort is unchecked against measurements", "r²SCAN": 21.82, "HSE06": 21.71, "PBEsol": 21.56}, {"member": "amorphous SiO₂ with 4.1 OH per nm²", "note": "4f7/2 of Hf in Hf(MeCp)2Me(OMe) (which has no bond to the surface), bonded to O and 11 C; its sort is unchecked against measurements", "r²SCAN": 21.31, "HSE06": 21.16, "PBEsol": 21.07}, {"member": "dried amorphous SiO₂, with strained, exposed Si and 1.4 free OH per nm²", "note": "4f7/2 of Hf in Hf(MeCp)2Me(OMe), bonded to O and 11 C, and to O of the surface; its sort is unchecked against measurements", "r²SCAN": 21.31, "HSE06": 21.19, "PBEsol": 21.06}], "agreement": {"margin": 0.1, "all methods": {"on_each_member's_sign": {"agree": 4, "disagree": 0}, "on_each_pair's_order": {"agree": 5, "disagree": 0, "too_close_to_tell": 1}}, "HSE06 against r²SCAN": {"on_each_member's_sign": {"agree": 4, "disagree": 0}, "on_each_pair's_order": {"agree": 5, "disagree": 0, "too_close_to_tell": 1}, "mean_difference": -0.127, "mean_absolute_difference_as_percent_of_the_mean_size": 0.6, "mean_absolute_difference_in_changes_between_members_as_percent_of_their_mean_size": 2.5}, "PBEsol against r²SCAN": {"on_each_member's_sign": {"agree": 4, "disagree": 0}, "on_each_pair's_order": {"agree": 5, "disagree": 0, "too_close_to_tell": 1}, "mean_difference": -0.255, "mean_absolute_difference_as_percent_of_the_mean_size": 1.2, "mean_absolute_difference_in_changes_between_members_as_percent_of_their_mean_size": 1.9}}}, {"quantity": "shift from free Hf(MeCp)2Me(OMe)'s Hf bonded to O and 11 C, in eV", "methods_and_checks": ["Plane-wave PAW DFT in VASP 6.6.1, as the difference of total energies with and without a core hole, corrected on a surface for the hole's periodic images. Each functional takes the same structure, which r²SCAN+rVV10 in our DFT code relaxed, mostly from a learned potential's proposal. Each element's binding energies are tied to one measured line, so the functionals' agreement on their size shows little, and it's their changes between members that test them. The runs have a frozen core, and on our test molecules r²SCAN's 2p shifts of Al, Si, P and S were on average 6 to 7% larger than all-electron PySCF's, by up to 0.6 eV, and some metals' were off by as large a share or more. A small shift whose initial- and final-state parts nearly cancel can be off by a larger one. A member with unlike atoms of an element gives the sort that its note names. Unless the quantity names an element, that atom can be of another element from one member to the next, as the one that binds comes first. Outside metals each face has its own zero, its vacuum level, so a change of binding energy between faces includes that of their potentials, and spectra wouldn't show it as it stands. Members can differ in their site and coverage, and their own records have the known errors."], "members": [{"member": "amorphous SiO₂ with 4.1 Si–CH₃ per nm²", "note": "4f7/2 of Hf in Hf(MeCp)2Me(OMe) (which has no bond to the surface), bonded to O and 11 C; counted from free Hf(MeCp)2Me(OMe)'s Hf bonded to O and 11 C; its sort is unchecked against measurements", "r²SCAN": -0.75, "HSE06": -0.74, "PBEsol": -0.8}, {"member": "amorphous SiO₂ with 4.1 F per nm²", "note": "4f7/2 of Hf in Hf(MeCp)2Me(OMe), bonded to 11 C and O, and to F of the surface; counted from free Hf(MeCp)2Me(OMe)'s Hf bonded to O and 11 C; its own record has a doubt; its sort is unchecked against measurements", "r²SCAN": 0.99, "HSE06": 1.02, "PBEsol": 0.94}, {"member": "amorphous SiO₂ with 4.1 OH per nm²", "note": "4f7/2 of Hf in Hf(MeCp)2Me(OMe) (which has no bond to the surface), bonded to O and 11 C; counted from free Hf(MeCp)2Me(OMe)'s Hf bonded to O and 11 C; its sort is unchecked against measurements", "r²SCAN": 0.48, "HSE06": 0.47, "PBEsol": 0.46}, {"member": "dried amorphous SiO₂, with strained, exposed Si and 1.4 free OH per nm²", "note": "4f7/2 of Hf in Hf(MeCp)2Me(OMe), bonded to O and 11 C, and to O of the surface; counted from free Hf(MeCp)2Me(OMe)'s Hf bonded to O and 11 C; its sort is unchecked against measurements", "r²SCAN": 0.48, "HSE06": 0.5, "PBEsol": 0.45}], "agreement": {"margin": 0.1, "all methods": {"on_each_member's_sign": {"agree": 4, "disagree": 0}, "on_each_pair's_order": {"agree": 5, "disagree": 0, "too_close_to_tell": 1}}, "HSE06 against r²SCAN": {"on_each_member's_sign": {"agree": 4, "disagree": 0}, "on_each_pair's_order": {"agree": 5, "disagree": 0, "too_close_to_tell": 1}, "mean_difference": 0.0125, "mean_absolute_difference_as_percent_of_the_mean_size": 2.6, "mean_absolute_difference_in_changes_between_members_as_percent_of_their_mean_size": 2.5}, "PBEsol against r²SCAN": {"on_each_member's_sign": {"agree": 4, "disagree": 0}, "on_each_pair's_order": {"agree": 5, "disagree": 0, "too_close_to_tell": 1}, "mean_difference": -0.0375, "mean_absolute_difference_as_percent_of_the_mean_size": 5.6, "mean_absolute_difference_in_changes_between_members_as_percent_of_their_mean_size": 2.1}}}, {"quantity": "O 1s binding energy from the clean face's vacuum level, in eV", "methods_and_checks": ["Plane-wave PAW DFT in VASP 6.6.1, as the difference of total energies with and without a core hole, corrected on a surface for the hole's periodic images. Each functional takes the same structure, which r²SCAN+rVV10 in our DFT code relaxed, mostly from a learned potential's proposal. Each element's binding energies are tied to one measured line, so the functionals' agreement on their size shows little, and it's their changes between members that test them. The runs have a frozen core, and on our test molecules r²SCAN's 2p shifts of Al, Si, P and S were on average 6 to 7% larger than all-electron PySCF's, by up to 0.6 eV, and some metals' were off by as large a share or more. A small shift whose initial- and final-state parts nearly cancel can be off by a larger one. A member with unlike atoms of an element gives the sort that its note names. Unless the quantity names an element, that atom can be of another element from one member to the next, as the one that binds comes first. Outside metals each face has its own zero, its vacuum level, so a change of binding energy between faces includes that of their potentials, and spectra wouldn't show it as it stands. Members can differ in their site and coverage, and their own records have the known errors."], "members": [{"member": "amorphous SiO₂ with 4.1 Si–CH₃ per nm²", "note": "1s of O in Hf(MeCp)2Me(OMe) (which has no bond to the surface), bonded to C and Hf; its sort is unchecked against measurements", "r²SCAN": 535.5, "HSE06": 535.41, "PBEsol": 535.63}, {"member": "amorphous SiO₂ with 4.1 F per nm²", "note": "1s of O in Hf(MeCp)2Me(OMe), bonded to C and Hf, and to Si of the surface; its own record has a doubt; its sort is unchecked against measurements", "r²SCAN": 538.62, "HSE06": 538.6, "PBEsol": 538.66}, {"member": "amorphous SiO₂ with 4.1 OH per nm²", "note": "1s of O in Hf(MeCp)2Me(OMe) (which has no bond to the surface), bonded to C and Hf; its sort is unchecked against measurements", "r²SCAN": 537.09, "HSE06": 537.01, "PBEsol": 537.24}, {"member": "dried amorphous SiO₂, with strained, exposed Si and 1.4 free OH per nm²", "note": "1s of O in Hf(MeCp)2Me(OMe), bonded to C and Hf, and to Si of the surface; its sort is unchecked against measurements", "r²SCAN": 538.37, "HSE06": 538.34, "PBEsol": 538.44}], "agreement": {"margin": 0.1, "all methods": {"on_each_member's_sign": {"agree": 4, "disagree": 0}, "on_each_pair's_order": {"agree": 6, "disagree": 0}}, "HSE06 against r²SCAN": {"on_each_member's_sign": {"agree": 4, "disagree": 0}, "on_each_pair's_order": {"agree": 6, "disagree": 0}, "mean_difference": -0.055, "mean_absolute_difference_as_percent_of_the_mean_size": 0.0, "mean_absolute_difference_in_changes_between_members_as_percent_of_their_mean_size": 2.4}, "PBEsol against r²SCAN": {"on_each_member's_sign": {"agree": 4, "disagree": 0}, "on_each_pair's_order": {"agree": 6, "disagree": 0}, "mean_difference": 0.0975, "mean_absolute_difference_as_percent_of_the_mean_size": 0.0, "mean_absolute_difference_in_changes_between_members_as_percent_of_their_mean_size": 3.7}}}, {"quantity": "shift from free Hf(MeCp)2Me(OMe)'s O bonded to C and Hf, in eV", "methods_and_checks": ["Plane-wave PAW DFT in VASP 6.6.1, as the difference of total energies with and without a core hole, corrected on a surface for the hole's periodic images. Each functional takes the same structure, which r²SCAN+rVV10 in our DFT code relaxed, mostly from a learned potential's proposal. Each element's binding energies are tied to one measured line, so the functionals' agreement on their size shows little, and it's their changes between members that test them. The runs have a frozen core, and on our test molecules r²SCAN's 2p shifts of Al, Si, P and S were on average 6 to 7% larger than all-electron PySCF's, by up to 0.6 eV, and some metals' were off by as large a share or more. A small shift whose initial- and final-state parts nearly cancel can be off by a larger one. A member with unlike atoms of an element gives the sort that its note names. Unless the quantity names an element, that atom can be of another element from one member to the next, as the one that binds comes first. Outside metals each face has its own zero, its vacuum level, so a change of binding energy between faces includes that of their potentials, and spectra wouldn't show it as it stands. Members can differ in their site and coverage, and their own records have the known errors."], "members": [{"member": "amorphous SiO₂ with 4.1 Si–CH₃ per nm²", "note": "1s of O in Hf(MeCp)2Me(OMe) (which has no bond to the surface), bonded to C and Hf; counted from free Hf(MeCp)2Me(OMe)'s O bonded to C and Hf; its sort is unchecked against measurements", "r²SCAN": -0.94, "HSE06": -0.94, "PBEsol": -0.99}, {"member": "amorphous SiO₂ with 4.1 F per nm²", "note": "1s of O in Hf(MeCp)2Me(OMe), bonded to C and Hf, and to Si of the surface; counted from free Hf(MeCp)2Me(OMe)'s O bonded to C and Hf; its own record has a doubt; its sort is unchecked against measurements", "r²SCAN": 2.18, "HSE06": 2.26, "PBEsol": 2.04}, {"member": "amorphous SiO₂ with 4.1 OH per nm²", "note": "1s of O in Hf(MeCp)2Me(OMe) (which has no bond to the surface), bonded to C and Hf; counted from free Hf(MeCp)2Me(OMe)'s O bonded to C and Hf; its sort is unchecked against measurements", "r²SCAN": 0.65, "HSE06": 0.66, "PBEsol": 0.62}, {"member": "dried amorphous SiO₂, with strained, exposed Si and 1.4 free OH per nm²", "note": "1s of O in Hf(MeCp)2Me(OMe), bonded to C and Hf, and to Si of the surface; counted from free Hf(MeCp)2Me(OMe)'s O bonded to C and Hf; its sort is unchecked against measurements", "r²SCAN": 1.92, "HSE06": 2.0, "PBEsol": 1.83}], "agreement": {"margin": 0.1, "all methods": {"on_each_member's_sign": {"agree": 4, "disagree": 0}, "on_each_pair's_order": {"agree": 6, "disagree": 0}}, "HSE06 against r²SCAN": {"on_each_member's_sign": {"agree": 4, "disagree": 0}, "on_each_pair's_order": {"agree": 6, "disagree": 0}, "mean_difference": 0.0425, "mean_absolute_difference_as_percent_of_the_mean_size": 3.0, "mean_absolute_difference_in_changes_between_members_as_percent_of_their_mean_size": 2.9}, "PBEsol against r²SCAN": {"on_each_member's_sign": {"agree": 4, "disagree": 0}, "on_each_pair's_order": {"agree": 6, "disagree": 0}, "mean_difference": -0.0775, "mean_absolute_difference_as_percent_of_the_mean_size": 5.4, "mean_absolute_difference_in_changes_between_members_as_percent_of_their_mean_size": 3.5}}}, {"quantity": "C 1s binding energy from the clean face's vacuum level, in eV", "methods_and_checks": ["Plane-wave PAW DFT in VASP 6.6.1, as the difference of total energies with and without a core hole, corrected on a surface for the hole's periodic images. Each functional takes the same structure, which r²SCAN+rVV10 in our DFT code relaxed, mostly from a learned potential's proposal. Each element's binding energies are tied to one measured line, so the functionals' agreement on their size shows little, and it's their changes between members that test them. The runs have a frozen core, and on our test molecules r²SCAN's 2p shifts of Al, Si, P and S were on average 6 to 7% larger than all-electron PySCF's, by up to 0.6 eV, and some metals' were off by as large a share or more. A small shift whose initial- and final-state parts nearly cancel can be off by a larger one. A member with unlike atoms of an element gives the sort that its note names. Unless the quantity names an element, that atom can be of another element from one member to the next, as the one that binds comes first. Outside metals each face has its own zero, its vacuum level, so a change of binding energy between faces includes that of their potentials, and spectra wouldn't show it as it stands. Members can differ in their site and coverage, and their own records have the known errors."], "members": [{"member": "amorphous SiO₂ with 4.1 Si–CH₃ per nm²", "note": "1s of C in Hf(MeCp)2Me(OMe) (which has no bond to the surface), bonded to 3 H and O; its sort is unchecked against measurements", "r²SCAN": 290.46, "HSE06": 290.45, "PBEsol": 290.38}, {"member": "amorphous SiO₂ with 4.1 F per nm²", "note": "1s of C in Hf(MeCp)2Me(OMe), bonded to 3 H and O; its own record has a doubt; its sort is unchecked against measurements", "r²SCAN": 292.22, "HSE06": 292.27, "PBEsol": 292.09}, {"member": "amorphous SiO₂ with 4.1 OH per nm²", "note": "1s of C in Hf(MeCp)2Me(OMe) (which has no bond to the surface), bonded to H, 2 C and Hf; its sort is unchecked against measurements", "r²SCAN": 290.01, "HSE06": 290.08, "PBEsol": 290.07}, {"member": "dried amorphous SiO₂, with strained, exposed Si and 1.4 free OH per nm²", "note": "1s of C in Hf(MeCp)2Me(OMe), bonded to H, 2 C and Hf; its sort is unchecked against measurements", "r²SCAN": 289.72, "HSE06": 289.8, "PBEsol": 289.79}]}, {"quantity": "shift from free Hf(MeCp)2Me(OMe)'s C bonded to 3 H and O, in eV", "methods_and_checks": ["Plane-wave PAW DFT in VASP 6.6.1, as the difference of total energies with and without a core hole, corrected on a surface for the hole's periodic images. Each functional takes the same structure, which r²SCAN+rVV10 in our DFT code relaxed, mostly from a learned potential's proposal. Each element's binding energies are tied to one measured line, so the functionals' agreement on their size shows little, and it's their changes between members that test them. The runs have a frozen core, and on our test molecules r²SCAN's 2p shifts of Al, Si, P and S were on average 6 to 7% larger than all-electron PySCF's, by up to 0.6 eV, and some metals' were off by as large a share or more. A small shift whose initial- and final-state parts nearly cancel can be off by a larger one. A member with unlike atoms of an element gives the sort that its note names. Unless the quantity names an element, that atom can be of another element from one member to the next, as the one that binds comes first. Outside metals each face has its own zero, its vacuum level, so a change of binding energy between faces includes that of their potentials, and spectra wouldn't show it as it stands. Members can differ in their site and coverage, and their own records have the known errors."], "members": [{"member": "amorphous SiO₂ with 4.1 Si–CH₃ per nm²", "note": "1s of C in Hf(MeCp)2Me(OMe) (which has no bond to the surface), bonded to 3 H and O; counted from free Hf(MeCp)2Me(OMe)'s C bonded to 3 H and O; its sort is unchecked against measurements", "r²SCAN": -1.27, "HSE06": -1.26, "PBEsol": -1.33}, {"member": "amorphous SiO₂ with 4.1 F per nm²", "note": "1s of C in Hf(MeCp)2Me(OMe), bonded to 3 H and O; counted from free Hf(MeCp)2Me(OMe)'s C bonded to 3 H and O; its own record has a doubt; its sort is unchecked against measurements", "r²SCAN": 0.49, "HSE06": 0.56, "PBEsol": 0.38}, {"member": "amorphous SiO₂ with 4.1 OH per nm²", "note": "1s of C in Hf(MeCp)2Me(OMe) (which has no bond to the surface), bonded to 3 H and O; counted from free Hf(MeCp)2Me(OMe)'s C bonded to 3 H and O; its sort is unchecked against measurements", "r²SCAN": 0.12, "HSE06": 0.12, "PBEsol": 0.08}, {"member": "dried amorphous SiO₂, with strained, exposed Si and 1.4 free OH per nm²", "note": "1s of C in Hf(MeCp)2Me(OMe), bonded to 3 H and O; counted from free Hf(MeCp)2Me(OMe)'s C bonded to 3 H and O; its sort is unchecked against measurements", "r²SCAN": 0.19, "HSE06": 0.25, "PBEsol": 0.13}], "agreement": {"margin": 0.1, "all methods": {"on_each_member's_sign": {"agree": 3, "disagree": 0, "too_close_to_tell": 1}, "on_each_pair's_order": {"agree": 5, "disagree": 0, "too_close_to_tell": 1}}, "HSE06 against r²SCAN": {"on_each_member's_sign": {"agree": 4, "disagree": 0}, "on_each_pair's_order": {"agree": 5, "disagree": 0, "too_close_to_tell": 1}, "mean_difference": 0.035, "mean_absolute_difference_as_percent_of_the_mean_size": 6.8, "mean_absolute_difference_in_changes_between_members_as_percent_of_their_mean_size": 4.9}, "PBEsol against r²SCAN": {"on_each_member's_sign": {"agree": 3, "disagree": 0, "too_close_to_tell": 1}, "on_each_pair's_order": {"agree": 5, "disagree": 0, "too_close_to_tell": 1}, "mean_difference": -0.0675, "mean_absolute_difference_as_percent_of_the_mean_size": 13.0, "mean_absolute_difference_in_changes_between_members_as_percent_of_their_mean_size": 3.9}}}, {"quantity": "shift from free Hf(MeCp)2Me(OMe)'s C bonded to H, 2 C and Hf, in eV", "methods_and_checks": ["Plane-wave PAW DFT in VASP 6.6.1, as the difference of total energies with and without a core hole, corrected on a surface for the hole's periodic images. Each functional takes the same structure, which r²SCAN+rVV10 in our DFT code relaxed, mostly from a learned potential's proposal. Each element's binding energies are tied to one measured line, so the functionals' agreement on their size shows little, and it's their changes between members that test them. The runs have a frozen core, and on our test molecules r²SCAN's 2p shifts of Al, Si, P and S were on average 6 to 7% larger than all-electron PySCF's, by up to 0.6 eV, and some metals' were off by as large a share or more. A small shift whose initial- and final-state parts nearly cancel can be off by a larger one. A member with unlike atoms of an element gives the sort that its note names. Unless the quantity names an element, that atom can be of another element from one member to the next, as the one that binds comes first. Outside metals each face has its own zero, its vacuum level, so a change of binding energy between faces includes that of their potentials, and spectra wouldn't show it as it stands. Members can differ in their site and coverage, and their own records have the known errors."], "members": [{"member": "amorphous SiO₂ with 4.1 Si–CH₃ per nm²", "note": "1s of C in Hf(MeCp)2Me(OMe) (which has no bond to the surface), bonded to H, 2 C and Hf; counted from free Hf(MeCp)2Me(OMe)'s C bonded to H, 2 C and Hf (the mean of 8 such atoms, at 289.80 eV in r²SCAN, which lie from 289.61 to 289.94); its sort is unchecked against measurements", "r²SCAN": -0.82, "HSE06": -0.82, "PBEsol": -0.87}, {"member": "amorphous SiO₂ with 4.1 F per nm²", "note": "1s of C in Hf(MeCp)2Me(OMe), bonded to H, 2 C and Hf; counted from free Hf(MeCp)2Me(OMe)'s C bonded to H, 2 C and Hf (the mean of 8 such atoms, at 289.80 eV in r²SCAN, which lie from 289.61 to 289.94); its own record has a doubt; its sort is unchecked against measurements", "r²SCAN": 0.59, "HSE06": 0.6, "PBEsol": 0.54}, {"member": "amorphous SiO₂ with 4.1 OH per nm²", "note": "1s of C in Hf(MeCp)2Me(OMe) (which has no bond to the surface), bonded to H, 2 C and Hf; counted from free Hf(MeCp)2Me(OMe)'s C bonded to H, 2 C and Hf (the mean of 8 such atoms, at 289.80 eV in r²SCAN, which lie from 289.61 to 289.94); its sort is unchecked against measurements", "r²SCAN": 0.21, "HSE06": 0.2, "PBEsol": 0.17}, {"member": "dried amorphous SiO₂, with strained, exposed Si and 1.4 free OH per nm²", "note": "1s of C in Hf(MeCp)2Me(OMe), bonded to H, 2 C and Hf; counted from free Hf(MeCp)2Me(OMe)'s C bonded to H, 2 C and Hf (the mean of 8 such atoms, at 289.80 eV in r²SCAN, which lie from 289.61 to 289.94); its sort is unchecked against measurements", "r²SCAN": -0.08, "HSE06": -0.09, "PBEsol": -0.11}], "agreement": {"margin": 0.1, "all methods": {"on_each_member's_sign": {"agree": 3, "disagree": 0, "too_close_to_tell": 1}, "on_each_pair's_order": {"agree": 6, "disagree": 0}}, "HSE06 against r²SCAN": {"on_each_member's_sign": {"agree": 3, "disagree": 0, "too_close_to_tell": 1}, "on_each_pair's_order": {"agree": 6, "disagree": 0}, "mean_difference": -0.0025, "mean_absolute_difference_as_percent_of_the_mean_size": 1.8, "mean_absolute_difference_in_changes_between_members_as_percent_of_their_mean_size": 1.5}, "PBEsol against r²SCAN": {"on_each_member's_sign": {"agree": 3, "disagree": 0, "too_close_to_tell": 1}, "on_each_pair's_order": {"agree": 6, "disagree": 0}, "mean_difference": -0.0425, "mean_absolute_difference_as_percent_of_the_mean_size": 10.0, "mean_absolute_difference_in_changes_between_members_as_percent_of_their_mean_size": 1.5}}}, {"quantity": "shift from free Hf(MeCp)2Me(OMe)'s C bonded to 3 C and Hf, in eV", "methods_and_checks": ["Plane-wave PAW DFT in VASP 6.6.1, as the difference of total energies with and without a core hole, corrected on a surface for the hole's periodic images. Each functional takes the same structure, which r²SCAN+rVV10 in our DFT code relaxed, mostly from a learned potential's proposal. Each element's binding energies are tied to one measured line, so the functionals' agreement on their size shows little, and it's their changes between members that test them. The runs have a frozen core, and on our test molecules r²SCAN's 2p shifts of Al, Si, P and S were on average 6 to 7% larger than all-electron PySCF's, by up to 0.6 eV, and some metals' were off by as large a share or more. A small shift whose initial- and final-state parts nearly cancel can be off by a larger one. A member with unlike atoms of an element gives the sort that its note names. Unless the quantity names an element, that atom can be of another element from one member to the next, as the one that binds comes first. Outside metals each face has its own zero, its vacuum level, so a change of binding energy between faces includes that of their potentials, and spectra wouldn't show it as it stands. Members can differ in their site and coverage, and their own records have the known errors."], "members": [{"member": "amorphous SiO₂ with 4.1 Si–CH₃ per nm²", "note": "1s of C in Hf(MeCp)2Me(OMe) (which has no bond to the surface), bonded to 3 C and Hf; counted from free Hf(MeCp)2Me(OMe)'s C bonded to 3 C and Hf; its sort is unchecked against measurements", "r²SCAN": -0.89, "HSE06": -0.88, "PBEsol": -0.93}, {"member": "amorphous SiO₂ with 4.1 F per nm²", "note": "1s of C in Hf(MeCp)2Me(OMe), bonded to 3 C and Hf; counted from free Hf(MeCp)2Me(OMe)'s C bonded to 3 C and Hf; its own record has a doubt; its sort is unchecked against measurements", "r²SCAN": 0.55, "HSE06": 0.55, "PBEsol": 0.5}, {"member": "amorphous SiO₂ with 4.1 OH per nm²", "note": "1s of C in Hf(MeCp)2Me(OMe) (which has no bond to the surface), bonded to 3 C and Hf; counted from free Hf(MeCp)2Me(OMe)'s C bonded to 3 C and Hf; its sort is unchecked against measurements", "r²SCAN": 0.23, "HSE06": 0.22, "PBEsol": 0.22}, {"member": "dried amorphous SiO₂, with strained, exposed Si and 1.4 free OH per nm²", "note": "1s of C in Hf(MeCp)2Me(OMe), bonded to 3 C and Hf; counted from free Hf(MeCp)2Me(OMe)'s C bonded to 3 C and Hf; its sort is unchecked against measurements", "r²SCAN": -0.25, "HSE06": -0.27, "PBEsol": -0.28}], "agreement": {"margin": 0.1, "all methods": {"on_each_member's_sign": {"agree": 4, "disagree": 0}, "on_each_pair's_order": {"agree": 6, "disagree": 0}}, "HSE06 against r²SCAN": {"on_each_member's_sign": {"agree": 4, "disagree": 0}, "on_each_pair's_order": {"agree": 6, "disagree": 0}, "mean_difference": -0.005, "mean_absolute_difference_as_percent_of_the_mean_size": 2.1, "mean_absolute_difference_in_changes_between_members_as_percent_of_their_mean_size": 2.1}, "PBEsol against r²SCAN": {"on_each_member's_sign": {"agree": 4, "disagree": 0}, "on_each_pair's_order": {"agree": 6, "disagree": 0}, "mean_difference": -0.0325, "mean_absolute_difference_as_percent_of_the_mean_size": 6.8, "mean_absolute_difference_in_changes_between_members_as_percent_of_their_mean_size": 2.7}}}, {"quantity": "shift from free Hf(MeCp)2Me(OMe)'s C bonded to 3 H and Hf, in eV", "methods_and_checks": ["Plane-wave PAW DFT in VASP 6.6.1, as the difference of total energies with and without a core hole, corrected on a surface for the hole's periodic images. Each functional takes the same structure, which r²SCAN+rVV10 in our DFT code relaxed, mostly from a learned potential's proposal. Each element's binding energies are tied to one measured line, so the functionals' agreement on their size shows little, and it's their changes between members that test them. The runs have a frozen core, and on our test molecules r²SCAN's 2p shifts of Al, Si, P and S were on average 6 to 7% larger than all-electron PySCF's, by up to 0.6 eV, and some metals' were off by as large a share or more. A small shift whose initial- and final-state parts nearly cancel can be off by a larger one. A member with unlike atoms of an element gives the sort that its note names. Unless the quantity names an element, that atom can be of another element from one member to the next, as the one that binds comes first. Outside metals each face has its own zero, its vacuum level, so a change of binding energy between faces includes that of their potentials, and spectra wouldn't show it as it stands. Members can differ in their site and coverage, and their own records have the known errors."], "members": [{"member": "amorphous SiO₂ with 4.1 Si–CH₃ per nm²", "note": "1s of C in Hf(MeCp)2Me(OMe) (which has no bond to the surface), bonded to 3 H and Hf; counted from free Hf(MeCp)2Me(OMe)'s C bonded to 3 H and Hf; its sort is unchecked against measurements", "r²SCAN": -0.75, "HSE06": -0.74, "PBEsol": -0.8}, {"member": "amorphous SiO₂ with 4.1 F per nm²", "note": "1s of C in Hf(MeCp)2Me(OMe), bonded to 3 H and Hf; counted from free Hf(MeCp)2Me(OMe)'s C bonded to 3 H and Hf; its own record has a doubt; its sort is unchecked against measurements", "r²SCAN": 0.34, "HSE06": 0.35, "PBEsol": 0.3}, {"member": "amorphous SiO₂ with 4.1 OH per nm²", "note": "1s of C in Hf(MeCp)2Me(OMe) (which has no bond to the surface), bonded to 3 H and Hf; counted from free Hf(MeCp)2Me(OMe)'s C bonded to 3 H and Hf; its sort is unchecked against measurements", "r²SCAN": 0.37, "HSE06": 0.35, "PBEsol": 0.34}, {"member": "dried amorphous SiO₂, with strained, exposed Si and 1.4 free OH per nm²", "note": "1s of C in Hf(MeCp)2Me(OMe), bonded to 3 H and Hf; counted from free Hf(MeCp)2Me(OMe)'s C bonded to 3 H and Hf; its sort is unchecked against measurements", "r²SCAN": -0.02, "HSE06": -0.01, "PBEsol": -0.03}], "agreement": {"margin": 0.1, "all methods": {"on_each_member's_sign": {"agree": 3, "disagree": 0, "too_close_to_tell": 1}, "on_each_pair's_order": {"agree": 5, "disagree": 0, "too_close_to_tell": 1}}, "HSE06 against r²SCAN": {"on_each_member's_sign": {"agree": 3, "disagree": 0, "too_close_to_tell": 1}, "on_each_pair's_order": {"agree": 5, "disagree": 0, "too_close_to_tell": 1}, "mean_difference": 0.0025, "mean_absolute_difference_as_percent_of_the_mean_size": 3.4, "mean_absolute_difference_in_changes_between_members_as_percent_of_their_mean_size": 2.4}, "PBEsol against r²SCAN": {"on_each_member's_sign": {"agree": 3, "disagree": 0, "too_close_to_tell": 1}, "on_each_pair's_order": {"agree": 5, "disagree": 0, "too_close_to_tell": 1}, "mean_difference": -0.0325, "mean_absolute_difference_as_percent_of_the_mean_size": 8.8, "mean_absolute_difference_in_changes_between_members_as_percent_of_their_mean_size": 3.5}}}, {"quantity": "shift from free Hf(MeCp)2Me(OMe)'s C bonded to 3 H and C, in eV", "methods_and_checks": ["Plane-wave PAW DFT in VASP 6.6.1, as the difference of total energies with and without a core hole, corrected on a surface for the hole's periodic images. Each functional takes the same structure, which r²SCAN+rVV10 in our DFT code relaxed, mostly from a learned potential's proposal. Each element's binding energies are tied to one measured line, so the functionals' agreement on their size shows little, and it's their changes between members that test them. The runs have a frozen core, and on our test molecules r²SCAN's 2p shifts of Al, Si, P and S were on average 6 to 7% larger than all-electron PySCF's, by up to 0.6 eV, and some metals' were off by as large a share or more. A small shift whose initial- and final-state parts nearly cancel can be off by a larger one. A member with unlike atoms of an element gives the sort that its note names. Unless the quantity names an element, that atom can be of another element from one member to the next, as the one that binds comes first. Outside metals each face has its own zero, its vacuum level, so a change of binding energy between faces includes that of their potentials, and spectra wouldn't show it as it stands. Members can differ in their site and coverage, and their own records have the known errors."], "members": [{"member": "amorphous SiO₂ with 4.1 Si–CH₃ per nm²", "note": "1s of C in Hf(MeCp)2Me(OMe) (which has no bond to the surface), bonded to 3 H and C; counted from free Hf(MeCp)2Me(OMe)'s C bonded to 3 H and C; its sort is unchecked against measurements", "r²SCAN": -1.17, "HSE06": -1.16, "PBEsol": -1.22}, {"member": "amorphous SiO₂ with 4.1 F per nm²", "note": "1s of C in Hf(MeCp)2Me(OMe), bonded to 3 H and C; counted from free Hf(MeCp)2Me(OMe)'s C bonded to 3 H and C; its own record has a doubt; its sort is unchecked against measurements", "r²SCAN": 0.23, "HSE06": 0.25, "PBEsol": 0.17}, {"member": "amorphous SiO₂ with 4.1 OH per nm²", "note": "1s of C in Hf(MeCp)2Me(OMe) (which has no bond to the surface), bonded to 3 H and C; counted from free Hf(MeCp)2Me(OMe)'s C bonded to 3 H and C; its sort is unchecked against measurements", "r²SCAN": -0.07, "HSE06": -0.07, "PBEsol": -0.11}, {"member": "dried amorphous SiO₂, with strained, exposed Si and 1.4 free OH per nm²", "note": "1s of C in Hf(MeCp)2Me(OMe), bonded to 3 H and C; the mean of 1 at -0.63 and 1 at -0.08 in r²SCAN; counted from free Hf(MeCp)2Me(OMe)'s C bonded to 3 H and C and free Hf(MeCp)2Me(OMe)'s C bonded to 3 H and C (the one at 290.54 eV in r²SCAN, 1.50 Å from its heavy neighbour); its sort is unchecked against measurements", "r²SCAN": -0.36, "HSE06": -0.34, "PBEsol": -0.41}], "agreement": {"margin": 0.1, "all methods": {"on_each_member's_sign": {"agree": 3, "disagree": 0, "too_close_to_tell": 1}, "on_each_pair's_order": {"agree": 6, "disagree": 0}}, "HSE06 against r²SCAN": {"on_each_member's_sign": {"agree": 3, "disagree": 0, "too_close_to_tell": 1}, "on_each_pair's_order": {"agree": 6, "disagree": 0}, "mean_difference": 0.0125, "mean_absolute_difference_as_percent_of_the_mean_size": 2.7, "mean_absolute_difference_in_changes_between_members_as_percent_of_their_mean_size": 1.6}, "PBEsol against r²SCAN": {"on_each_member's_sign": {"agree": 3, "disagree": 0, "too_close_to_tell": 1}, "on_each_pair's_order": {"agree": 6, "disagree": 0}, "mean_difference": -0.05, "mean_absolute_difference_as_percent_of_the_mean_size": 10.9, "mean_absolute_difference_in_changes_between_members_as_percent_of_their_mean_size": 1.3}}}, {"quantity": "shift from the substrate's own line, of a surface atom that the species has changed, in eV", "methods_and_checks": ["Plane-wave PAW DFT in VASP 6.6.1, as the difference of total energies with and without a core hole, corrected on a surface for the hole's periodic images. Each functional takes the same structure, which r²SCAN+rVV10 in our DFT code relaxed, mostly from a learned potential's proposal. Each element's binding energies are tied to one measured line, so the functionals' agreement on their size shows little, and it's their changes between members that test them. The runs have a frozen core, and on our test molecules r²SCAN's 2p shifts of Al, Si, P and S were on average 6 to 7% larger than all-electron PySCF's, by up to 0.6 eV, and some metals' were off by as large a share or more. A small shift whose initial- and final-state parts nearly cancel can be off by a larger one. A member with unlike atoms of an element gives the sort that its note names. Unless the quantity names an element, that atom can be of another element from one member to the next, as the one that binds comes first. Outside metals each face has its own zero, its vacuum level, so a change of binding energy between faces includes that of their potentials, and spectra wouldn't show it as it stands. Members can differ in their site and coverage, and their own records have the known errors."], "members": [{"member": "amorphous SiO₂ with 4.1 F per nm²", "note": "2p3/2 of surface Si bonded to 3 O and F, and to O of the species; its own record has a doubt; its sort is unchecked against measurements", "r²SCAN": -0.15, "HSE06": -0.16, "PBEsol": -0.2}, {"member": "dried amorphous SiO₂, with strained, exposed Si and 1.4 free OH per nm²", "note": "2p3/2 of surface Si bonded to 4 O, and to O of the species; its sort is unchecked against measurements", "r²SCAN": 0.07, "HSE06": 0.09, "PBEsol": 0.06}], "agreement": {"margin": 0.1, "all methods": {"on_each_member's_sign": {"agree": 1, "disagree": 0, "too_close_to_tell": 1}, "on_each_pair's_order": {"agree": 1, "disagree": 0}}, "HSE06 against r²SCAN": {"on_each_member's_sign": {"agree": 1, "disagree": 0, "too_close_to_tell": 1}, "on_each_pair's_order": {"agree": 1, "disagree": 0}, "mean_difference": 0.005, "mean_absolute_difference_as_percent_of_the_mean_size": 13.6, "mean_absolute_difference_in_changes_between_members_as_percent_of_their_mean_size": 13.6}, "PBEsol against r²SCAN": {"on_each_member's_sign": {"agree": 1, "disagree": 0, "too_close_to_tell": 1}, "on_each_pair's_order": {"agree": 1, "disagree": 0}, "mean_difference": -0.03, "mean_absolute_difference_as_percent_of_the_mean_size": 27.3, "mean_absolute_difference_in_changes_between_members_as_percent_of_their_mean_size": 18.2}}}]}